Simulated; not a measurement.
{"formula": "Sr2FeZrO6", "space_group": "P4/mmm", "property": "magnetic ground state among collinear orders", "method": {"name": "r²SCAN+U (U = 2.5 eV on Fe)", "program": "dft", "known_error": "On oxides and halides with a U in our tests, it told rightly whether a magnet has a net moment or is an antiferromagnet in 158 of 184, missed measured ordered moments by 0.3 μB on average, and gave an order to 10 of 11 that really have none. Its competing phases and elements may have used any of our builds. Put on one zero, their energies agreed within 0.13 meV per atom in nine of ten, but about one magnetic run in fifty ended in another state."}, "notes": ["The moments are spins alone, and a site's is that within a sphere whose radius is about 0.4 of its atom's shortest bond.", "A label such as O2 counts that element's sites, in the structure's order.", "The polarisation is averaged over about 0.1 eV."], "caution": "Some of these results are doubtful; see the notes after them.", "values": {"magnetic_order": "ferromagnetic", "kind_of_order_is_decided_in_this_method": true, "net_moment_μB_per_formula_unit": 4.0, "magnetisation_T": 0.36, "site_moments_μB": {"Fe": 3.43, "O2": 0.04}, "spin_polarisation_at_fermi_level_percent": 100, "whole_band_gap_of_the_insulating_spin_eV": 1.42, "list_of_orders": [{"order": "parallel spins", "energy_meV_per_magnetic_atom": 0}, {"order": "spins opposed in none of the Fe–Fe pairs at 4.05 Å and all at 7.87 Å", "energy_meV_per_magnetic_atom": 0.5}, {"order": "spins opposed in 1/4 of the Fe–Fe pairs at 4.05 Å and none at 7.87 Å", "energy_meV_per_magnetic_atom": 15.5}, {"order": "spins opposed in half of the Fe–Fe pairs at 4.05 Å and none at 7.87 Å", "energy_meV_per_magnetic_atom": 84}, {"order": "spins opposed in all of the Fe–Fe pairs at 4.05 Å and none at 7.87 Å", "energy_meV_per_magnetic_atom": 159}]}, "structure": {"cell": {"a": 4.054, "c": 7.864}, "sites": [["Sr", "2g", 0, 0, 0.2309], ["Fe", "1c", 0.5, 0.5, 0], ["Zr", "1d", 0.5, 0.5, 0.5], ["O", "2e", 0, 0.5, 0.5], ["O", "2f", 0, 0.5, 0], ["O", "2h", 0.5, 0.5, 0.2343]], "relaxed_in": "r²SCAN+U (U = 2.5 eV on Fe)", "starting_structure": "a calculated one from the Alexandria database"}, "ground_state": {"method": "r²SCAN+U", "program": "dft", "energy_above_hull_meV_per_atom": 52}, "notes_on_the_results": {"notes": ["By their coarse meshes of k-points, the list's energies can be several meV off.", "The pairs that O bridges at over 140° are Fe–O–Fe at 4.05 Å (180°).", "This is the lowest state found from eight collinear starts. The list's distances and energies, per Fe, are from rougher runs with fewer k-points, on the structure relaxed from parallel spins. With the two compared states relaxed and with the full k-points, the best other state lies 8.2 meV per Fe higher. The list leaves out further states, from +103 up.", "The Fe ions lie on a symmetry axis and, by a rough count from the net moment, may have their d level partly filled, and no run started from a Jahn–Teller distortion that alternates from ion to ion. So r²SCAN+U could have missed a gap that needs such a distortion, or an order of the orbitals or charges.", "The electrons with a U may settle in several states, and this is the lowest that a search found in this cell.", "It is a half-metal, with its gap in the minority spin.", "The crystal comes out as a metal with its U, which suits insulators: a U favours moments, and an order of charges or orbitals that would open a gap can be missed."]}}